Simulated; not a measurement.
{"formula": "Fe3IrPt2", "space_group": "P4/mmm", "property": "plasma frequency and Fermi velocity", "method": {"name": "r²SCAN", "program": "The DFT code and BoltzTraP2 26.3.1", "known_error": "In our tests on 28 metals, its plasma frequencies missed the measured ones by 13% in the median and were mostly too high, most of all in the magnets Fe and FeSn, at 1.7 and 2.6 times the measured."}, "notes": ["BoltzTraP2 interpolated the bands from 858 irreducible k-points. The sums over the Fermi surface are at 300 K, without spin–orbit coupling. The plasma frequency is Drude's, unscreened. All electrons are taken to have one mean free path λ, which isn't calculated. Correlations that make electrons heavier are left out.", "These are the figures of the magnetic order that is given, and can change much with that order.", "The remaining notes are on the crystal's structure and ground state.", "r²SCAN puts the magnetic metals Cr, Fe and Co too low in energy beside many of their compounds, so one that has been made can seem unstable, most of all where that element is among its competing phases.", "r²SCAN can give a metal moments that are too large, or that the real one lacks, and can choose the wrong order."], "values": {"plasma_frequency_eV": 3.5, "rms_fermi_velocity_1e5_m_per_s": 3.54, "resistivity_times_mean_free_path_1e-16_ohm_m2": 15.1, "lowest_plasma_frequency_eV": 3.17, "highest_plasma_frequency_eV": 4.07, "resistivity_times_mean_free_path_along_best_axis_1e-16_ohm_m2": 11.6, "resistivity_times_mean_free_path_along_worst_axis_1e-16_ohm_m2": 17.8}, "structure": {"cell": {"a": 2.777, "c": 10.668}, "sites": [["Fe", "1a", 0, 0, 0], ["Fe", "2g", 0, 0, 0.3405], ["Ir", "1d", 0.5, 0.5, 0.5], ["Pt", "2h", 0.5, 0.5, 0.1676]], "relaxed_in": "r²SCAN", "starting_structure": "a calculated one from the Alexandria database"}, "ground_state": {"method": "r²SCAN", "program": "dft", "energy_above_hull_meV_per_atom": 1, "magnetic_order": "antiferromagnetic"}, "notes_on_the_results": {"notes": ["The plasma frequency is 3.17 eV in the ab plane and 4.07 along c, with a root mean square of 3.50. On their own k-mesh, these sums have 0.51 states per eV and atom at the Fermi level.", "The resistivity times λ is 17.8 × 10⁻¹⁶ Ω m² in the ab plane and 11.6 along c, with a harmonic mean of 15.1."]}, "run_times": {"this_property": ["r²SCAN single point with band energies, 8 runs (12 atoms, 675 k-points, spin-polarised): from 18 s (bands at 65 k-points) to 50 s (bands at 320 k-points) on 16 vCPUs, summing to 4.7 min.", "BoltzTraP2, band interpolation and Boltzmann transport, 4 runs (12 atoms, 20 bands): from 6 s (65 irreducible k-points) to 15 s (858 irreducible k-points) on 4 vCPUs (AMD EPYC), summing to 37 s.", "Together these used 77 vCPU-minutes."]}}